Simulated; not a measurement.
{"property": "migration barrier of a dopant or an impurity", "host": "YF3", "host_structure": "orthorhombic", "guest": "Ge", "defect": "interstitial Ge", "charge": 0, "unpaired_electrons": 0, "choice_of_charge": "A rough first look in r²SCAN tried the charges +4, +2 and 0. This one was taken as the lowest of those over part of the gap. It needn't be the stable one at a given Fermi level.", "definition": "The highest point of the lowest path that was found on which the guest can travel without end in at least one direction, counted from the defect's lowest form (a form is a relaxed local minimum), at a fixed charge and spin. As for diffusion in equilibrium, the path needn't pass through that form, though a guest that starts there has to get out of it first. The guest may take a host atom's site while that atom stays beside it (within 3.3 Å for the lowest form, unless the path has a lower one, and about 4.6 Å on the way, or 0.3 Å more in the larger cell). It leaves out the energy to form the defect, and any trapping at others.", "method": "Plane-wave PAW DFT in our DFT code, on the host's r²SCAN lattice, with the supercell fixed and all atoms free. Forms were relaxed from many starts and joined by climbing-image elastic bands, in r²SCAN at 420 eV, in 64 sites with one mean-value k-point. The search then went on from its low forms and hops in 256 sites with the Γ point. In all it took 100 relaxations and 71 bands in r²SCAN. r²SCAN's barrier is from single points on the deciding structures, at 520 eV with one mean-value k-point. HSE06's adds to each of those the change from r²SCAN to HSE06 in the 64-site cell, where both relaxed the forms and the bands. HSE06 had no search of its own. The barrier has no spin polarisation. Single points at 420 eV, with the searches' k-points, then tested the lowest form and the highest saddle against r²SCAN's triplet and, if that lay under 2.5 eV above, against a start with opposite spins. Warnings about magnetism can come from those. There is no zero-point, thermal, spin–orbit or added dispersion term.", "known_errors": "Against measured barriers of interstitials, r²SCAN missed 13 in covalent semiconductors, mostly silicon, by 0.11 eV on average (at worst 0.75 too low); 5 of H, Li and He in TiO₂, SnO₂ and In₂O₃ by 0.42 eV on average (at worst 1.15 too low); and 10 loosely measured ones, most in nitrides, by 0.43 eV on average (at worst 1.15 too low). HSE06 did about as well. None was of a halogen or in HfO₂, ZrO₂ or Al₂O₃, and a measured barrier can include trapping or be along a harder direction. The search can miss a lower form or path. A second one, with other random starts and twice the effort, moved 3 of 97 barriers by over 0.1 eV. VASP, on the same structures, came within 0.02 eV of 18 r²SCAN barriers of closed-shell defects in hosts with a gap, on average, and 0.11 at worst.", "migration_barrier_eV": {"r2SCAN": 0.42, "HSE06": 0.46}, "r2SCAN_barrier_is_for_travel": "along [0 1 0]", "directions": {"about": "These are r²SCAN's as relaxed, and those by extent count from form A. Directions and planes are in the conventional cell, and stand for their equivalents, which together may span more dimensions than one path does. All but the lowest had a lighter search, and so are upper bounds.", "r2SCAN_barriers_by_extent_of_travel_eV": {"along [0 1 0]": 0.42, "in all three dimensions": 1.01}}, "path": {"about": "Structures and energies here are r²SCAN's as relaxed, before the final single points, and energies count from form A. A letter stands for all of a form's copies by symmetry, and a hop may be taken either way. Up to five of the lowest forms are listed, with those on the path. Other atoms than those named may lie well off their sites.", "forms": {"A": {"r2SCAN_energy_eV": 0.0, "is": "Ge between the sites. Nearest to the guest are 3 F at 1.99 to 2.18 Å."}, "B": {"r2SCAN_energy_eV": 0.18, "is": "Ge between the sites. Nearest to the guest are 4 F at 2.15 to 2.19 Å and 2 F at 2.68 Å."}, "C": {"r2SCAN_energy_eV": 0.5, "is": "Ge between the sites, with a displaced F atom 3.2 Å from it. Nearest to the guest are 2 F at 2.01 to 2.11 Å."}, "D": {"r2SCAN_energy_eV": 0.58, "is": "Ge 0.8 Å from a site of F, with a displaced F atom 1.9 Å from it. Nearest to the guest are 1 F at 1.92 Å and 2 F at 2.38 to 2.39 Å."}, "E": {"r2SCAN_energy_eV": 0.71, "is": "Ge between the sites. Nearest to the guest are 4 F at 2.01 to 2.33 Å."}}, "hops": [{"hop": 1, "between": ["B", "A"], "largest_moves": "Ge by 1.9 Å", "r2SCAN_energies_along_it_eV": [0.18, 0.31, 0.42, 0.34, 0.24, 0.17, 0.05, 0.0], "is_the_highest": true}], "a_sequence_of_hops_that_repeats": [1, 1], "at_the_highest_saddle": "Nearest to the guest are 4 F at 2.08 to 2.27 Å."}, "r2SCAN_as_relaxed_by_sites_in_the_supercell_eV": {"64": 0.19, "256": 0.42, "64, for the larger cell's form and saddle": 0.38}, "structures": {"about": "The cells are the host's r²SCAN ones. The atoms are those within 4.5 Å of the guest, in Å from it, as r²SCAN relaxed them. The saddle needn't lie beside the lowest form.", "space_group": "Pnma (62)", "conventional_cell_ang": [[6.374, 0.0, 0.0], [0.0, 6.862, 0.0], [0.0, 0.0, 4.377]], "supercell_ang": [[12.748, 0.0, -8.754], [-12.748, 0.0, -8.754], [0.0, 13.723, 8.754]], "lowest_form": ["Ge 0.00 0.00 0.00", "F -1.77 0.00 -0.90", "F 1.49 -1.38 0.78", "F 1.48 1.39 0.78", "Y -0.08 0.01 -2.67", "Y 0.12 0.00 2.67", "F 0.13 -2.16 -1.60", "F 0.13 2.17 -1.60", "F 2.34 0.01 -1.93", "F -2.00 1.29 1.89", "F -2.00 -1.28 1.90", "Y 3.22 0.00 0.23", "Y -3.33 0.00 0.55", "F -0.73 -3.39 0.49", "F -0.73 3.40 0.49", "F 0.16 -2.22 2.83", "F 2.31 0.00 2.77", "F 0.16 2.23 2.83", "F -1.95 -1.38 -2.85", "F -1.95 1.38 -2.85", "F -3.06 -2.17 -0.40", "Y 1.47 -3.47 -0.21", "F -3.06 2.18 -0.40", "Y 1.47 3.47 -0.21", "F 3.38 -2.17 -0.52", "F 3.38 2.18 -0.51", "Y -1.76 -3.42 -1.85", "F 1.24 -1.30 -3.88", "Y -1.76 3.43 -1.85", "F 1.24 1.31 -3.88"], "highest_saddle": ["Ge 0.00 0.00 0.00", "F 0.80 -1.67 -0.95", "F 1.68 0.22 1.39", "F -2.20 0.11 0.38", "F -0.20 2.19 0.57", "Y -0.84 -1.47 2.18", "F 2.54 0.68 -0.86", "F -1.14 1.03 -2.39", "F -0.78 0.77 2.67", "Y 2.72 -1.47 0.19", "Y 1.06 1.98 -2.16", "Y -2.26 2.18 -0.54", "Y -0.60 -1.40 -2.81", "F -1.92 -2.56 0.41", "F 1.21 -2.55 1.57", "F 1.25 -0.10 -3.01", "Y 1.07 2.15 2.45", "F -2.76 -1.32 -2.00", "F -0.76 3.37 -1.73", "F 2.28 3.25 -0.62", "F -0.84 -3.49 -1.84", "Y -3.85 -1.35 0.05", "F -3.03 -1.35 2.43", "F -3.15 2.14 1.64", "F 0.43 -1.37 3.97", "F -4.15 0.83 -0.76", "F 1.29 -2.75 -3.05", "F 3.33 2.16 1.74", "F 3.59 -1.47 -1.94", "F 2.42 -3.58 -0.64", "F -0.86 3.42 2.68"]}, "warnings_in_any_run_including_those_set_aside": {"cutoff_below_recommended": "The cutoff of 420 eV is below the recommended 500 eV.", "changed_orbitals": "An atom's p, d or f electrons moved to other orbitals or atoms between two SCF runs.", "barrier_in_doubt": "The path is highest at an end point, so it has no barrier, to the accuracy of force_tolerance.", "neb_end_point": "The last end point is at least 0.055 eV higher than another geometry on the same side of the energy maximum, so the barrier from this end point is underestimated.", "lost_moment": "An atom or the cell lost its initial magnetic moment."}, "run_times": ["a first look at one charge, with several r²SCAN relaxations side by side, in our DFT code (65 atoms): 148 s on 16 vCPUs (AMD EPYC).", "a stretch of the search, which is many r²SCAN relaxations and elastic bands, in our DFT code, 2 runs (65 to 257 atoms): 4,364 to 5,087 s each on 16 vCPUs (AMD EPYC).", "r²SCAN single point, in our DFT code, 2 runs (65 atoms): 14 to 15 s each on 16 vCPUs (AMD EPYC).", "r²SCAN single point, at the higher cutoff and on the finer mesh, in our DFT code, 4 runs (257 atoms): 73 to 88 s each on 16 vCPUs (AMD EPYC).", "relaxations in r²SCAN and then in HSE06, in our DFT code, 2 runs (65 atoms): 53 to 60 s each on 16 vCPUs (AMD EPYC).", "elastic bands in r²SCAN and then in HSE06, with their ends' relaxations, in our DFT code, 2 runs (65 atoms): 265 to 437 s each on 16 vCPUs (AMD EPYC).", "HSE06 single point, in our DFT code (65 atoms): 37 s on 16 vCPUs (AMD EPYC).", "r²SCAN single points that test a closed shell against spin-polarised states, in our DFT code (257 atoms): 298 s on 16 vCPUs (AMD EPYC).", "r²SCAN and HSE06 single points that test a closed shell against spin-polarised states, in our DFT code, 2 runs (65 atoms): 189 to 233 s each on 16 vCPUs (AMD EPYC)."]}